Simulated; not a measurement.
{"property": "binding energies and charge levels of a defect pair", "host": "rutile GeO₂", "formula": "GeO2", "space_group": "P4_2/mnm", "defect": "Ga on a site of Ge next to N on a site of O", "symbol": "Ga_Ge–N_O", "method": "The defects' values and the gaps are calculated by DFT, and not measured. The main ones are the hybrid HSE06's, with PBE0's and r²SCAN's beside them where those were obtained. The program is the DFT code, a plane-wave PAW code, at 420 eV, with one mean-value k-point in each supercell. In every functional the cell is held at r²SCAN's lattice, and the host's sites and the distances between them are r²SCAN's. At each charge r²SCAN relaxed many starts in the small cell (sites, bonds made or broken, spins and random moves), and the best of those in the main cell. HSE06 then relaxed the best few at the charges that might be stable, with further starts where a carrier might settle on one atom. PBE0, whose gap is wider, relaxed HSE06's lowest states again. Charged cells have Kumagai and Oba's correction (Phys. Rev. B 89, 195205), by our own code, with the static permittivity. Band edges are the perfect crystal's in the same functional, a hybrid's from a coarse mesh plus r²SCAN's change to a fine one, and they aren't shifted to the measured gap. As a check of the size, r²SCAN's lowest structures were relaxed again in the large cell. There is no spin–orbit coupling, dispersion term or vibrational energy. Each run's spin is collinear and fixed. Open shells with no net spin were tried only on dangling bonds in a covalent crystal, or where some moments had turned over by themselves. Holes on separate anions were mostly tried only with parallel spins, so their net spin is undecided.", "known_error": "Against 60 measured levels of pairs, most of them in Si and none a deep one in an oxide, this method's HSE06 missed by 0.09 eV on average and by at most 0.42, so close levels or spins may be in the wrong order, and 14 of the 60 came out metastable or at or beyond a band's edge. Against 18 measured binding energies HSE06 missed by 0.21 eV on average and by at most 0.74, nearly always binding too strongly. Other functionals' values weren't checked against measurements. Levels in wide-gap oxides and nitrides are probably less sure, since they move with the share of exact exchange. The large cell moved about 95% of r²SCAN's levels and bindings by 0.09 eV or less, though it tends to move a layered host's further. Searching 61 defects again, with three times the random moves, found a lower state in HSE06 for 5 of them, by 0.2 to 0.5 eV, and at 7 of 183 stable charges.", "definitions": "The two parts are nearest neighbours of their kinds of site, except where an atom has left its site and joins them, and an interstitial lies beside its partner or on an atom beside it. A binding energy is the separate parts' energy less the pair's, so it's positive where they attract. At a fixed charge the parts share it in the cheapest way that their counted states allow, which may leave a hole (h⁺) or an electron (e⁻) to the crystal. At a given Fermi level each has its own stable charge, and electrons come and go at that level. A neutral defect is the lowest of its neutral state and its charged ones with their carriers given to the crystal, at the band's edge or self-trapped. Each charge has the lowest sites, shape and spin that were found for it, so a level may join states on unlike sites. Levels are thermodynamic. Stable charges, structures and unlabelled values are HSE06's. A level at or just beyond an edge is of a localised state, and may lie inside the real gap, above all where HSE06's is too narrow. Another functional's values are for the same charges, from its own valence band, and may lie outside its own gap. They're left out where no such state was obtained in it, or its lowest isn't counted. A state isn't counted if a carrier has over 30% of its weight spread on the far half of the atoms, so shallow, hydrogen-like levels are missing, and such a donor or acceptor shows as charged across the gap. Nor is one in which the host breaks down at an extreme charge, by joining its anions with more holes than the parts bring or by further atoms leaving their sites, though most that have a milder charge's shape do count, as do most pairs with v_O at +2. Such states weren't searched in full. A state's energy is its cell's less the perfect cell's, with its electrons exchanged at the valence band's top and no reservoir for its atoms. Its nearest atoms are in Å from its middle. An atom's moment is the spin in its share of the cell, which can be a neighbour's dangling bond's. A small v is a vacancy.", "notes_with_values_in_HSE06_unless_they_name_another_method": ["Some of these results are doubtful; see the notes after them."], "band_gap_eV": {"HSE06": 3.74, "PBE0": 4.47, "r2SCAN": 2.52}, "binding_energies": {"at_fixed_charge": [{"reaction": "Ga_Ge(0) + N_O(+4) → Ga_Ge–N_O(+4)", "doubt": "Undecided, since in HSE06 it would move by -1.1 eV with the rearranged states that aren't counted.", "binding_eV": {"HSE06": 3.39, "PBE0": 3.38}}, {"reaction": "Ga_Ge(-1) + N_O(+4) → Ga_Ge–N_O(+3)", "doubt": "Undecided, since in HSE06 it would move by -1.0 eV with the rearranged states that aren't counted.", "binding_eV": {"HSE06": 2.83, "PBE0": 2.82, "r2SCAN": 2.82, "r2SCAN_in_the_large_cell": 2.86}}, {"reaction": "Ga_Ge(-1) + N_O(0) → Ga_Ge–N_O(-1)", "binding_eV": {"HSE06": -0.17, "PBE0": -0.17, "r2SCAN": -0.18, "r2SCAN_in_the_large_cell": -0.17}}, {"reaction": "Ga_Ge(-1) + N_O(-1) → Ga_Ge–N_O(-2)", "binding_eV": {"HSE06": -0.84, "PBE0": -0.84, "r2SCAN": -0.83, "r2SCAN_in_the_large_cell": -0.82}}], "by_fermi_level_in_HSE06": [{"fermi_level": "the valence band's top", "reaction": "Ga_Ge(0) + N_O(+5) + e⁻ → Ga_Ge–N_O(+4)", "doubt": "Undecided, since in HSE06 it would move by -1.1 eV with the rearranged states that aren't counted.", "binding_eV": {"HSE06": 3.17}}, {"fermi_level": "mid-gap", "reaction": "Ga_Ge(-1) + N_O(0) → Ga_Ge–N_O(-1)", "binding_eV": {"HSE06": -0.17}}, {"fermi_level": "the conduction band's bottom", "reaction": "Ga_Ge(-1) + N_O(-1) → Ga_Ge–N_O(-2)", "binding_eV": {"HSE06": -0.84}}], "between_neutral_defects_in_HSE06": {"binding_eV": {"HSE06": 0.19}, "with_their_carriers_in_the_crystal": []}, "further_apart_in_r2SCAN": {"charge": -2, "about": "Some pairings beyond nearest neighbours, on the nearest pair's kinds of site, each relaxed once at its spin, with no search. A negative energy means that it's bound more strongly.", "pairings": [{"sites_apart_Å": 3.35, "energy_above_the_nearest_pair_eV": {"r2SCAN": -0.55}}, {"sites_apart_Å": 3.45, "energy_above_the_nearest_pair_eV": {"r2SCAN": -0.48}}, {"sites_apart_Å": 3.93, "energy_above_the_nearest_pair_eV": {"r2SCAN": -0.58}}, {"sites_apart_Å": 4.33, "energy_above_the_nearest_pair_eV": {"r2SCAN": -0.45}}, {"sites_apart_Å": 4.41, "energy_above_the_nearest_pair_eV": {"r2SCAN": -0.56}}]}}, "stable_charges_in_HSE06": [4, 3, -1, -2], "charge_transition_levels": [{"transition": "(+4/+3)", "above_valence_band_eV": {"HSE06": 0.79, "PBE0": 1.18, "r2SCAN": -0.13, "r2SCAN_in_the_large_cell": 0.0}, "below_conduction_band_in_HSE06_eV": 2.95}, {"transition": "(+3/-1)", "above_valence_band_eV": {"HSE06": 1.14, "PBE0": 1.53, "r2SCAN": 0.13, "r2SCAN_in_the_large_cell": 0.17}, "below_conduction_band_in_HSE06_eV": 2.6}, {"transition": "(-1/-2)", "above_valence_band_eV": {"HSE06": 2.91, "PBE0": 3.3, "r2SCAN": 2.06, "r2SCAN_in_the_large_cell": 2.05}, "below_conduction_band_in_HSE06_eV": 0.83}], "levels_of_metastable_charges_between": [{"transition": "(+3/+2)", "above_valence_band_eV": {"HSE06": 1.57, "r2SCAN": 0.63}, "below_conduction_band_in_HSE06_eV": 2.17}, {"transition": "(+2/+1)", "above_valence_band_eV": {"HSE06": 1.13, "r2SCAN": 0.06}, "below_conduction_band_in_HSE06_eV": 2.61}, {"transition": "(+1/0)", "above_valence_band_eV": {"HSE06": 1.27}, "below_conduction_band_in_HSE06_eV": 2.47}, {"transition": "(0/-1)", "above_valence_band_eV": {"HSE06": 0.6}, "below_conduction_band_in_HSE06_eV": 3.14}], "parts_alone": {"Ga_Ge": {"stable_charges_in_HSE06": [0, -1], "charge_transition_levels": [{"transition": "(0/-1)", "above_valence_band_eV": {"HSE06": 0.23, "PBE0": 0.62}, "below_conduction_band_in_HSE06_eV": 3.51}]}, "N_O": {"stable_charges_in_HSE06": [5, 4, 0, -1], "charge_transition_levels": [{"transition": "(+5/+4)", "above_valence_band_eV": {"HSE06": 0.22, "PBE0": 0.61, "r2SCAN": -0.86, "r2SCAN_in_the_large_cell": -0.71}, "below_conduction_band_in_HSE06_eV": 3.52}, {"transition": "(+4/0)", "above_valence_band_eV": {"HSE06": 0.39, "PBE0": 0.78, "r2SCAN": -0.62, "r2SCAN_in_the_large_cell": -0.59}, "below_conduction_band_in_HSE06_eV": 3.35}, {"transition": "(0/-1)", "above_valence_band_eV": {"HSE06": 2.24, "PBE0": 2.63, "r2SCAN": 1.41, "r2SCAN_in_the_large_cell": 1.4}, "below_conduction_band_in_HSE06_eV": 1.5}], "levels_of_metastable_charges_between": [{"transition": "(+4/+3)", "above_valence_band_eV": {"HSE06": 0.45, "PBE0": 0.85}, "below_conduction_band_in_HSE06_eV": 3.29}, {"transition": "(+3/+2)", "above_valence_band_eV": {"HSE06": 0.54, "PBE0": 0.93}, "below_conduction_band_in_HSE06_eV": 3.2}, {"transition": "(+2/+1)", "above_valence_band_eV": {"HSE06": 0.6, "PBE0": 1.0}, "below_conduction_band_in_HSE06_eV": 3.14}]}}, "states": [{"method": "HSE06", "charge": 6, "stable_for_fermi_levels_eV": null, "net_spin_μB": 0, "structure": "One N lies between the sites, with 3 O at 1.20 to 1.28 Å. One Ga lies between the sites, with 4 O at 1.75 to 1.89 Å. A 6-fold site of Ge is empty, 1.73 Å from the N and 1.39 Å from the Ga. A 3-fold site of O is empty, 2.08 Å from the N and 2.86 Å from the Ga. The two empty sites are 1.88 Å apart. Those two atoms are 3.09 Å apart. Of the host's other atoms, these have drawn apart: Ge–O from 1.88 to 2.55 Å.", "energy_eV": {"HSE06": 695.749}, "of_which_Kumagai_Oba_correction_eV": 4.464}, {"method": "HSE06", "charge": 4, "stable_for_fermi_levels_eV": [0.0, 0.79], "net_spin_μB": 0, "structure": "One Ga lies between the sites, with 4 O at 1.75 to 1.87 Å. One N lies between the sites, with 2 O at 1.24 to 1.26 Å. A 3-fold site of O is empty, 2.94 Å from the Ga and 1.75 Å from the N. A 6-fold site of Ge is empty, 1.51 Å from the Ga and 1.16 Å from the N. The two empty sites are 1.88 Å apart. Those two atoms are 2.67 Å apart.", "energy_eV": {"HSE06": 694.704}, "of_which_Kumagai_Oba_correction_eV": 2.007, "nearest_atoms": ["Ga -0.37 1.62 0.33", "N -0.08 -1.02 0.45", "O -1.31 -1.18 0.45", "O 0.44 -0.88 1.59", "O 1.37 1.44 0.32", "O -1.11 0.97 -1.20", "O -1.15 1.03 1.87", "O -1.52 3.10 0.32", "Ge -0.33 0.28 -2.69", "Ge 2.18 -2.25 -1.11", "O 1.20 -2.98 0.31", "O 2.78 -1.19 -2.48", "O 1.11 -2.87 -2.48", "O 1.14 1.42 -2.49", "O -1.49 -1.21 -2.52", "O 2.80 -1.22 0.30"], "next_state_found": {"method": "HSE06", "higher_by_eV": {"HSE06": 0.2}, "net_spin_μB": 0, "structure": "One Ga lies between the sites, with 4 O at 1.75 to 1.88 Å. One N lies between the sites, with 2 O at 1.19 to 1.29 Å and 1 Ge at 2.17 Å. One O lies between the sites, with 1 N at 1.19 Å, 5 O at 2.11 to 2.57 Å and 1 Ge at 2.31 Å. A 3-fold site of O is empty, 2.92 Å from the Ga, 2.56 Å from the N and 1.63 Å from the O. A 6-fold site of Ge is empty, 1.47 Å from the Ga, 1.55 Å from the N and 1.46 Å from the O. A 3-fold site of O is empty, 3.03 Å from the Ga, 1.07 Å from the N and 1.07 Å from the O."}}, {"method": "HSE06", "charge": 3, "stable_for_fermi_levels_eV": [0.79, 1.14], "net_spin_μB": 1, "structure": "One Ga lies between the sites, with 4 O at 1.76 to 2.00 Å and 1 N at 2.13 Å. One N lies 0.94 Å from a 6-fold site of Ge, with 2 O at 1.33 to 1.35 Å and 1 Ga at 2.13 Å. A 3-fold site of O is empty, 2.70 Å from the Ga and 1.79 Å from the N. Those two atoms are 2.13 Å apart. Its largest moments, in μB, are 0.59 on N and 0.20 on O.", "energy_eV": {"HSE06": 695.497}, "of_which_Kumagai_Oba_correction_eV": 1.116, "nearest_atoms": ["Ga -0.44 1.38 0.41", "N -0.17 -0.72 0.60", "O -1.42 -1.18 0.56", "O 0.41 -0.85 1.81", "O 1.30 1.58 0.42", "O -1.20 1.04 -1.18", "O -1.21 1.10 2.02", "O -1.49 3.09 0.41", "Ge -0.37 0.35 -2.62", "Ge 2.13 -2.18 -1.00", "O 1.14 -2.89 0.40", "O 2.73 -1.11 -2.38", "O 1.07 -2.79 -2.39", "O 2.73 -1.13 0.40", "O 1.10 1.49 -2.40", "O -1.51 -1.15 -2.43"]}, {"method": "HSE06", "charge": 2, "stable_for_fermi_levels_eV": null, "net_spin_μB": 0, "structure": "One Ga lies 0.95 Å from a 6-fold site of Ge, with 4 O at 1.78 to 2.24 Å and 1 N at 1.90 Å. One N lies 0.96 Å from a 6-fold site of Ge, with 2 O at 1.40 to 1.48 Å and 1 Ga at 1.90 Å. A 3-fold site of O is empty, 2.51 Å from the Ga and 1.67 Å from the N. Those two atoms are 1.90 Å apart.", "energy_eV": {"HSE06": 697.064}, "of_which_Kumagai_Oba_correction_eV": 0.476}, {"method": "HSE06", "charge": 1, "stable_for_fermi_levels_eV": null, "net_spin_μB": 1, "structure": "One O lies between the sites, with 1 N at 1.34 Å, 1 Ga at 1.96 Å, 2 Ge at 2.14 to 2.71 Å and 5 O at 2.40 to 2.59 Å. One Ga lies 0.36 Å from a 6-fold site of Ge, with 5 O at 1.80 to 2.01 Å and 1 N at 2.28 Å. One N lies 0.40 Å from a 3-fold site of O, with 1 O at 1.34 Å, 2 Ge at 1.96 to 2.01 Å and 1 Ga at 2.28 Å. A 3-fold site of O is empty, 1.14 Å from the O, 2.15 Å from the Ga and 2.46 Å from the N. Its largest moments, in μB, are 0.68 on N and 0.20 on O.", "energy_eV": {"HSE06": 698.195}, "of_which_Kumagai_Oba_correction_eV": 0.109}, {"method": "HSE06", "charge": 0, "stable_for_fermi_levels_eV": null, "net_spin_μB": 2, "structure": "One N lies on a 3-fold site of O, with 2 Ge at 1.92 Å, 1 Ga at 2.18 Å and 1 O at 2.31 Å. One Ga lies on a 6-fold site of Ge, with 5 O at 1.84 to 1.93 Å and 1 N at 2.18 Å. Those two atoms are 2.18 Å apart. Its largest moments, in μB, are 1.49 on N and 0.14 on O.", "energy_eV": {"HSE06": 699.461}, "of_which_Kumagai_Oba_correction_eV": 0}, {"method": "HSE06", "charge": -1, "stable_for_fermi_levels_eV": [1.14, 2.91], "net_spin_μB": 1, "structure": "One N lies on a 3-fold site of O, with 2 Ge at 1.88 Å, 1 Ga at 1.97 Å and 1 O at 2.45 Å. One Ga lies on a 6-fold site of Ge, with 5 O at 1.94 to 1.95 Å and 1 N at 1.97 Å. Those two atoms are 1.97 Å apart. Its largest moments, in μB, are 0.90 on N.", "energy_eV": {"HSE06": 700.057}, "of_which_Kumagai_Oba_correction_eV": 0.153, "nearest_atoms": ["N -0.70 -0.70 0.00", "Ga 0.70 0.70 0.00", "Ge -1.55 -1.55 1.44", "Ge -1.55 -1.55 -1.44", "O 2.07 2.07 0.00", "O 1.56 -0.20 -1.50", "O 1.56 -0.20 1.50", "O -0.20 1.56 -1.50", "O -0.20 1.56 1.50", "O -2.43 -2.43 0.00"]}, {"method": "HSE06", "charge": -2, "stable_for_fermi_levels_eV": [2.91, 3.74], "net_spin_μB": 0, "structure": "One N lies on a 3-fold site of O, with 2 Ge at 1.79 Å and 1 Ga at 1.87 Å. One Ga lies on a 6-fold site of Ge, with 1 N at 1.87 Å and 5 O at 1.97 to 2.04 Å. Those two atoms are 1.87 Å apart.", "energy_eV": {"HSE06": 702.962}, "of_which_Kumagai_Oba_correction_eV": 0.608, "nearest_atoms": ["N -0.66 -0.66 0.00", "Ga 0.66 0.66 0.00", "Ge -1.46 -1.45 1.39", "Ge -1.46 -1.45 -1.39", "O 1.64 -0.13 -1.52", "O 1.64 -0.13 1.52", "O -0.13 1.64 -1.52", "O -0.13 1.64 1.52", "O 2.11 2.11 0.00", "O -2.40 -2.40 0.00"], "next_state_found": {"method": "HSE06", "higher_by_eV": {"HSE06": 0.07}, "net_spin_μB": 0, "structure": "One Ga lies on a 6-fold site of Ge, with 1 N at 1.86 Å and 5 O at 1.96 to 2.00 Å. One N lies on a 3-fold site of O, with 2 Ge at 1.78 to 1.79 Å and 1 Ga at 1.86 Å. Those two atoms are 1.86 Å apart."}}], "search": {"charges_tried": [-4, -3, -2, -1, 0, 1, 2, 3, 4, 5, 6], "r2SCAN_relaxations_in_the_small_cell": 593, "r2SCAN_relaxations_in_the_main_cell": 59, "HSE06_relaxations": 26}, "host_crystal": {"lattice": "relaxed in r²SCAN", "primitive_cell_Å": ["0.0000 0.0000 2.8698", "4.4105 0.0000 0.0000", "0.0000 4.4105 0.0000"], "atoms_Å": ["Ge 0.0000 0.0000 0.0000", "Ge 2.2052 2.2052 1.4349", "O 1.3496 1.3496 0.0000", "O 3.0609 3.0609 0.0000", "O 0.8556 3.5549 1.4349", "O 3.5549 0.8556 1.4349"], "static_permittivity_in_r2SCAN_xx_yy_zz": [14.1, 14.1, 10.4], "supercells": {"small": {"atoms": 84, "nearest_image_Å": 9.7}, "main": {"atoms": 144, "nearest_image_Å": 12.3, "matrix": [[3, 0, 2], [-3, 2, 0], [-3, 0, 2]], "k_point": [0.23, -0.23, 0.25]}, "large": {"atoms": 360, "nearest_image_Å": 16.4}}}, "notes_on_the_results": {"notes_with_values_in_HSE06_unless_they_name_another_method": ["Ga_Ge–N_O(+4) moves, in r²SCAN, by -0.28 eV in the large cell, so its energy isn't converged with the size.", "Ga_Ge–N_O(+3) has rearranged so that the N lies 0.94 Å from a site of Ge, so its binding and levels aren't those of a plain pair on nearest sites.", "N_O(+5) is metastable: in r²SCAN the same atoms are 0.96 eV lower as another defect, which isn't counted and wasn't itself searched. There: One Ge lies between the sites, with 4 O at 1.73 to 1.83 Å and 1 N at 2.06 Å. One N lies 0.75 Å from a 6-fold site of Ge, with 2 O at 1.24 Å and 1 Ge at 2.06 Å. A 3-fold site of O is empty, 2.85 Å from the Ge and 1.83 Å from the N. Those two atoms are 2.06 Å apart.", "N_O(+5) moves, in r²SCAN, by -0.27 eV in the large cell, so its energy isn't converged with the size.", "N_O(+5) has a charge correction of 3.3 eV, so its energy is less sure.", "N_O(+5) fits a point charge poorly, so its correction may be off by 0.2 eV, by a rough estimate.", "N_O(+3) has a state in which atoms of the host have joined or left their sites, which isn't counted, whether the host or a guest holds the further holes. It would lie under the less positive charges for a Fermi level below 0.60 eV.", "N_O(+4) has a state in which atoms of the host have joined or left their sites, which isn't counted, whether the host or a guest holds the further holes. It would lie under the less positive charges for a Fermi level below 0.64 eV. The state that is given lies 0.99 eV above it.", "N_O(+5) has a state in which atoms of the host have joined or left their sites, which isn't counted, whether the host or a guest holds the further holes. It would lie under the less positive charges for a Fermi level below 0.58 eV. The state that is given lies 1.11 eV above it."]}, "run_times": ["search of many r²SCAN relaxations, four at a time, in the small cell, 13 runs (84 atoms): 656 to 1,816 s each on 16 vCPUs (AMD EPYC).", "r²SCAN relaxation, in the main cell, 65 runs: 29 to 412 s each on 8 vCPUs (AMD EPYC, Intel Xeon).", "HSE06 band edges, in the primitive cell (6 atoms): 9 s on 32 vCPUs (AMD EPYC).", "r²SCAN band edges, in the primitive cell, 2 runs (6 atoms): 5 to 11 s each on 32 vCPUs (AMD EPYC).", "HSE06 relaxation, in the main cell, 27 runs: 5 to 21 s each on one H100.", "r²SCAN relaxation, in the large cell, 5 runs: 5 to 13 s each on one H100.", "PBE0 relaxation, in the main cell, 5 runs: 5 to 7 s each on one H100.", "PBE0 band edges, in the primitive cell (6 atoms): 12 s on 32 vCPUs (AMD EPYC)."]}